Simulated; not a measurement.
{"material": "amorphous Ge₃₃Se₅₉Te₈", "nominal_atomic_percent": {"Ge": 33.0, "Se": 59.0, "Te": 8.0}, "how_its_cells_were_made": "A learned potential (a NEP) cooled 6 melts of about 100 atoms (starting temperature 1200 K) at 0.7 K/ps, under 0.3 GPa, and another, PET-MAD, annealed them. VASP, in r²SCAN+rVV10 without spin, then relaxed each glass's atoms and volume at 0 K. The melts were cooled under a load, which was chosen to bring six trial glasses near their measured densities. So fast a quench leaves more disorder than a real glass has, and the composition may really crystallise or unmix.", "cell": "Number 5 of 6. One cell's values scatter about the glass's.", "atoms_in_the_cell": {"Ge": 33, "Se": 59, "Te": 8}, "structure": {"method": "A learned potential's quench, last relaxed in r²SCAN+rVV10 by our DFT code.", "cubic_cell_side_angstrom": 14.496, "positions_angstrom": {"Ge": [[2.32, 8.94, 6.8], [9.55, 12.76, 4.17], [10.72, 12.24, 9.85], [6.64, 3.63, 4.98], [12.22, 11.61, 5.03], [7.16, 3.8, 8.72], [5.55, 9.24, 5.29], [9.08, 5.82, 6.02], [4.84, 12.42, 6.64], [3.85, 0.87, 11.4], [13.85, 10.36, 2.15], [10.07, 7.42, 13.88], [0.11, 14.01, 6.81], [2.84, 3.12, 13.8], [6.62, 0.16, 3.59], [2.3, 14.04, 14.45], [7.98, 6.15, 14.13], [1.48, 7.91, 13.35], [5.96, 9.41, 8.81], [12.25, 5.66, 8.49], [12.25, 4.98, 12.0], [10.71, 10.47, 14.43], [7.51, 12.26, 1.07], [2.42, 1.03, 7.93], [0.33, 7.12, 10.36], [2.71, 9.81, 10.83], [12.07, 3.52, 5.98], [5.93, 3.72, 12.15], [0.3, 2.21, 1.56], [0.72, 2.6, 5.14], [7.87, 10.34, 11.93], [13.47, 10.52, 10.5], [7.1, 6.67, 3.11]], "Se": [[11.38, 6.35, 6.35], [5.65, 11.32, 0.06], [8.33, 5.14, 1.74], [0.78, 12.04, 2.99], [2.55, 10.1, 13.18], [2.24, 2.57, 11.57], [6.27, 7.77, 13.94], [8.59, 7.71, 4.68], [3.74, 1.32, 0.57], [11.28, 14.33, 8.76], [1.09, 11.01, 9.55], [10.13, 11.52, 6.13], [4.41, 0.55, 9.12], [8.17, 4.41, 12.53], [1.0, 4.14, 0.32], [7.89, 5.95, 8.03], [3.45, 10.68, 5.38], [12.96, 11.19, 0.09], [10.17, 8.69, 1.4], [2.7, 7.45, 10.36], [12.91, 3.46, 8.32], [0.42, 0.31, 9.03], [11.75, 13.2, 3.34], [4.53, 4.78, 13.76], [12.23, 2.62, 12.44], [6.87, 10.65, 6.95], [2.15, 3.2, 6.98], [7.18, 0.08, 1.3], [12.03, 6.11, 14.07], [14.06, 11.75, 6.51], [10.88, 6.1, 10.38], [8.8, 2.58, 9.88], [13.37, 1.05, 5.47], [10.32, 9.29, 12.32], [6.02, 1.35, 12.26], [1.93, 1.82, 3.27], [11.16, 2.21, 14.48], [6.12, 2.52, 7.0], [14.0, 4.53, 4.65], [5.2, 12.91, 4.18], [5.3, 4.53, 10.02], [13.75, 8.56, 11.97], [12.46, 12.38, 11.56], [4.58, 11.01, 9.93], [5.43, 5.59, 4.44], [7.58, 8.49, 10.21], [0.04, 0.31, 0.13], [9.01, 3.79, 4.82], [12.56, 9.52, 3.97], [0.06, 5.01, 11.34], [14.01, 7.31, 8.18], [8.68, 0.38, 4.76], [8.49, 12.32, 10.45], [9.54, 12.49, 14.29], [2.88, 13.37, 12.22], [5.58, 2.28, 3.41], [2.17, 7.17, 4.96], [2.37, 14.08, 6.05], [8.24, 11.15, 3.07]], "Te": [[4.72, 7.62, 7.37], [9.11, 0.81, 7.95], [0.32, 8.02, 1.44], [6.16, 8.8, 1.84], [11.57, 9.98, 8.81], [12.42, 3.15, 2.07], [2.89, 11.99, 1.51], [2.83, 8.09, 2.7]]}}, "density": {"method": "The volume that VASP's r²SCAN+rVV10 gave after the learned potential's quench.", "known_error": "It was about 4% under the measured density in 32 chalcogenide glasses and films.", "g_per_cm3": 4.4}, "thermal_conductivity": {"method": "Calculated by the harmonic theory of Allen and Feldman, in r²SCAN+rVV10 without spin, by our plane-wave PAW DFT code. That relaxed the cell's atoms again at its volume, to 0.003 eV/Å, and found its force constants by perturbation theory, at 300 eV and Γ. They were interpolated to 4×4×4 wavevectors, with the long-ranged forces of the Born charges. A mode's diffusivity sums its couplings to the others by the heat flux, and we gave that sum's delta function a Gaussian's standard deviation of 0.39 meV, which is four spacings of the lower half of the modes. The modes have Bose–Einstein statistics, and the structure is frozen at every temperature. Anharmonicity, the long free paths of sound waves, any electrons' heat and a film's interfaces are left out.", "known_error": "It usually reads low, and it failed its check on changes. For about 35 chalcogenide glasses and films at room temperature, it gave a median of about 0.75 of the measured value, and 0.6 to 1.15 for eight in ten. Most bulk selenides read about 0.7, as did Ge₂Sb₂Te₅, the best-measured film, while one laboratory's films and two Te-rich glasses mostly read high. It followed the changes among bulk Ge–Ga–Se glasses, but among like tellurides it did worse than assuming none. Other temperatures are unchecked, and many such glasses soften or crystallise below 600 K.", "cautions": ["Some of these results are doubtful; see the notes after them."], "at_300_k_w_per_m_k": 0.157, "along_x_y_and_z_at_300_k_w_per_m_k": [0.155, 0.128, 0.188], "by_temperature_w_per_m_k": {"100 K": 0.139, "150 K": 0.149, "200 K": 0.153, "250 K": 0.156, "300 K": 0.157, "400 K": 0.158, "500 K": 0.159, "600 K": 0.159}, "notes_on_the_results": {"cautions": ["In this cell, some interpolated modes away from Γ are imaginary, and are left out."]}}, "dielectric_response": {"method": "Perturbation theory in r²SCAN+rVV10 by our DFT code, on one shifted k-point, with the ions' part from the harmonic modes at Γ. One soft mode can dominate that part in a cell.", "known_error": "These weren't checked against measurements, and defect levels in a quenched cell's gap can inflate them. In 99 chalcogenide cells the electronic constant was a median 6% above that of a method in VASP, and the static one 9%.", "electronic_dielectric_constant": 7.42, "static_dielectric_constant": 12.0, "mean_born_charges_e": {"Ge": 2.37, "Se": -1.37, "Te": 0.31}}, "run_times": ["r²SCAN+rVV10 relaxation, perturbation theory with a field and Allen–Feldman sums in our DFT code (100 atoms): 1,121 s on 16 vCPUs (AMD EPYC)."]}